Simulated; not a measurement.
{"formula": "In2VF6", "space_group": "P2_1/c", "property": "Bader charges", "method": {"name": "r²SCAN+U (U = 1 eV on V), with Bader's analysis of the density", "program": "our DFT code", "known_error": "In our tests on over 100 crystals, our DFT code's and VASP's mean charges of an element differed by 0.01 e in the median, and by about 0.3 e at most, in perchlorates, where our DFT code's match a calculation with all the electrons."}, "notes": ["A Bader charge is not an oxidation state: in a salt it's usually smaller, and in an alloy it also counts how the atoms share the space.", "Our own script averages the atoms' charges, and gives any maximum of the density on a bond between two like atoms of a non-metal or metalloid to those atoms.", "The remaining notes are on the crystal's structure and ground state.", "A non-collinear magnetic order, of which none was calculated, may be lower.", "In our tests on five chlorides and bromides, the gap in r²SCAN with a U was up to 1.5 eV too narrow. We have tested no fluoride, whose gap may be several eV too narrow.", "r²SCAN+U can choose the wrong magnetic order, or give one to a crystal that really has none."], "structure": {"cell": {"a": 5.887, "b": 7.628, "c": 8.678, "beta": 127.94}, "sites": [["In", "4e", 0.2167, 0.0357, 0.7164], ["V", "2a", 0, 0, 0], ["F", "4e", 0.0546, 0.6392, 0.7038], ["F", "4e", 0.2526, 0.175, 0.1871], ["F", "4e", 0.3312, 0.5965, 0.5166]], "relaxed_in": "r²SCAN+U (U = 1 eV on V)", "starting_structure": "a calculated one from the Alexandria database"}, "values": {"mean_charges_e": {"In": 1.24, "V": 2.11, "F": -0.76}, "mean_basin_volumes_Å3": {"In": 23.9, "V": 7.8, "F": 15.1}}, "ground_state": {"method": "r²SCAN+U", "program": "our DFT code", "energy_above_hull_meV_per_atom": 95, "magnetic_order": "antiferromagnetic"}, "notes_on_the_results": {"notes": ["The basins leave out 5% of the cell, where the density is under 0.001 electrons per bohr³."]}, "run_times": {"this_property": ["Our DFT code, r²SCAN+U single point with Bader charges (36 atoms, 80 k-points, spin-polarised): 2.4 min on 16 vCPUs (AMD EPYC)."]}}